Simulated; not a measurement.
{"formula": "CoSn2O5", "space_group": "Cmcm", "property": "dielectric response", "method": {"name": "r²SCAN+U (U = 2.3 eV on Co) finite displacements for the vibrations and the Born charges, by forces and Berry phases, and PBEsol+U (U = 3.32 eV on Co) perturbation theory for the electronic permittivity, at 0 K, in its magnetic order and averaged over that order's domains", "program": "dft", "known_error": "In our tests on magnetic insulators, nearly all with a U, PBEsol's electronic permittivity on its own structures was typically 17% above the measured one (17 crystals, whose mean errors ran from 5 to 40%), and in CrN, where it stood in as it does here, both permittivities were about 35% above those of one measured film."}, "notes": ["The indices and the reflectance, at normal incidence, hold well below the gap and above the vibrations, and the polarisability is by Clausius and Mossotti's relation. A single permittivity is a mean over directions, and the single index and the reflectance follow from the mean electronic permittivity. The principal indices are listed lowest first, and the birefringence is their spread.", "Tensors have x along a and y in the plane of a and b, and a Born tensor is that of the atom at its site's listed position, with a row for each direction of the field. An element's sites are numbered in the structure's order.", "The listed frequencies are harmonic, at Γ and transverse, with each degenerate set given once. Stability away from Γ wasn't calculated.", "The values leave out spin–orbit coupling.", "The remaining notes are on the crystal's structure and ground state.", "In our tests on oxides, the gap in r²SCAN with a U missed measured ones by 0.5 eV on average, and was about as often too wide as too narrow.", "r²SCAN+U can choose the wrong magnetic order, or give one to a crystal that really has none."], "caution": "Some of these results are doubtful; see the notes after them.", "values": {"static_permittivity": 10.2, "electronic_permittivity": 4.46, "ionic_permittivity": 5.71, "refractive_index": 2.11, "principal_refractive_indices": [2.057, 2.127, 2.15], "birefringence": 0.093, "reflectance_below_the_gap": 0.128, "electronic_polarisability_Å3_per_formula_unit": 13.4, "static_permittivity_tensor": [[10.2, 0, 0], [0, 9.1, 0], [0, 0, 11.2]], "electronic_permittivity_tensor": [[4.23, 0, 0], [0, 4.52, 0], [0, 0, 4.62]], "born_charges_e": [{"site": "Co", "mean": 2.15, "tensor": [[1.87, 0, 0], [0, 2.09, 0], [0, 0, 2.49]]}, {"site": "Sn", "mean": 4.06, "tensor": [[4.04, 0, 0], [0, 4.17, 0.16], [0, 0.21, 3.96]]}, {"site": "O1", "mean": -2.09, "tensor": [[-2.06, 0, 0], [0, -1.54, 0], [0, 0, -2.69]]}, {"site": "O2", "mean": -1.91, "tensor": [[-1.09, 0, 0], [0, -2.53, -0.09], [0, -0.29, -2.11]]}, {"site": "O3", "mean": -2.18, "tensor": [[-2.86, 0, 0], [0, -1.92, -0.11], [0, -0.1, -1.75]]}], "infrared_active_frequencies_cm-1": [88, 152, 166, 228, 242, 242, 291, 345, 347, 363, 375, 392, 506, 591, 605, 622, 642, 679], "permittivity_that_each_adds": [0.13, 0.08, 0.05, 0.74, 0.0, 0.88, 0.49, 0.78, 0.12, 0.01, 0.01, 1.16, 0.56, 0.08, 0.39, 0.03, 0.03, 0.16], "other_optical_frequencies_cm-1": [85, 117, 118, 143, 147, 160, 164, 179, 203, 213, 233, 253, 281, 313, 329, 350, 369, 431, 445, 554, 579, 599, 628, 715, 717, 726, 743], "highest_polar_longitudinal_frequency_cm-1": 734}, "structure": {"cell": {"a": 3.937, "b": 10.351, "c": 10.255}, "sites": [["Co", "4c", 0, 0.1862, 0.25], ["Sn", "8f", 0, 0.1363, 0.5668], ["O", "4c", 0, 0.777, 0.25], ["O", "8f", 0, 0.0515, 0.1137], ["O", "8f", 0, 0.3059, 0.0628]], "relaxed_in": "r²SCAN+U (U = 2.3 eV on Co)", "starting_structure": "a calculated one from the Open Quantum Materials Database"}, "ground_state": {"method": "r²SCAN+U", "program": "dft", "energy_above_hull_meV_per_atom": 49, "magnetic_order": "antiferromagnetic"}, "notes_on_the_results": {"notes": ["Perturbation theory here doesn't take r²SCAN with spin, so the electronic permittivity is PBEsol+U's, on the same structure. HSE06 gave no electronic permittivity. The response to a field didn't converge with the k-points of our usual mesh, and no finer one was run. So PBEsol stood in for HSE06, with a U of 3.32 eV on Co. In our tests PBEsol+U's value was 8 to 34% above HSE06's in seven magnets, and 81% in one with a narrow gap, so it doesn't compare well with another crystal's in HSE06.", "Of the 5.71 that the ions add to the mean permittivity, 1.16 comes from the vibration at 392 cm⁻¹ (kinetic energy 81% O and 16% Sn), 0.88 from that at 242 cm⁻¹ (50% Co and 45% O) and 0.78 from that at 345 cm⁻¹ (94% O). The lowest vibration that adds 0.1 or more is at 88 cm⁻¹ (78% Sn and 20% O), and adds 0.13. The polar vibrations' mean frequency, weighted by what each adds and taken over inverse squares, is 273 cm⁻¹.", "The lowest optical vibration's kinetic energy is 79% Sn and 21% O, and the highest one's 97% O.", "The structure's symmetry forbids piezoelectricity.", "For comparison, the crystal was relaxed again and calculated wholly in PBEsol, with a U of 3.32 eV on Co. Its volume there is 0.1% larger. Its gap on the k-mesh is then 0.94 eV. That gives a mean electronic permittivity of 4.53 and a static one of 10.4, with the lowest vibration at 83 cm⁻¹. That relaxation, and any run in PBEsol with phonons or Berry phases, count in this record's times, but not in its values.", "A separate calculation in HSE06, on the structure that is given, and free to go on to a finer k-mesh, gave a mean electronic permittivity of 3.72."]}, "run_times": {"this_property": ["r²SCAN+U finite-difference Γ-point phonons with their ground state (32 atoms, 40 k-points, spin-polarised): 8.4 min on 16 vCPUs (AMD EPYC).", "r²SCAN+U single point with Berry-phase polarisation, 27 runs (32 atoms, 72 k-points, spin-polarised): 31 s to 3.1 min each on 16 vCPUs, summing to 33 min.", "HSE06 single point (32 atoms, 12 k-points, spin-polarised): 8.4 min on 16 vCPUs (Intel Xeon).", "HSE06 DFPT permittivity and Born charges with their ground state (32 atoms, 12 k-points, spin-polarised): 41 min on 32 vCPUs (Intel Xeon).", "PBEsol+U single point, 2 runs (32 atoms, 24 k-points, spin-polarised): 23 to 27 s each on 4 vCPUs (AMD EPYC).", "PBEsol+U single point, 3 runs (32 atoms, spin-polarised): from 20 s to 26 s (both of those: 108 k-points) on 16 vCPUs (AMD EPYC), summing to 68 s.", "PBEsol+U search for the lowest filling of the orbitals (32 atoms, 6 k-points, spin-polarised, light settings): 59 s on 4 vCPUs (AMD EPYC).", "PBEsol+U single point with band energies, 5 runs (32 atoms, 108 k-points, spin-polarised): from 20 s (bands at 15 k-points) to 85 s (bands at 123 k-points) on 16 vCPUs (AMD EPYC), summing to 3.6 min.", "PBEsol+U DFPT permittivity and Born charges with their ground state (32 atoms, 60 k-points, further k-points of its own for the field's response, spin-polarised): 2.1 min on 16 vCPUs (AMD EPYC).", "PBEsol+U relaxation, 2 runs (32 atoms, spin-polarised): 16 s (24 k-points, 6 steps) and 26 s (48 k-points, 2 steps) on 16 vCPUs (AMD EPYC).", "PBEsol+U DFPT Γ-point phonons, permittivity and Born charges with their ground state (32 atoms, 63 k-points, further k-points of its own for the field's response, spin-polarised): 6.0 min on 16 vCPUs (AMD EPYC).", "Together these used 39 vCPU-hours."]}}